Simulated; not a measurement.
{"formula": "SrCaY2S4", "space_group": "P2/m", "property": "relaxed structure and formation energy", "method": {"name": "r²SCAN", "program": "dft", "known_error": "On compounds other than oxides and halides in our tests, it missed measured formation enthalpies by 0.06 eV per atom and volumes by 1.6% on average. Its competing phases and elements may have used any of our builds. Put on one zero, their energies agreed within 0.13 meV per atom in nine of ten, but about one magnetic run in fifty ended in another state."}, "notes": ["A learned potential took the relaxation's first steps, and DFT finished it. No distortion of lower symmetry was looked for, except any that an order of spins or orbitals brings, so the crystal may be unstable against one.", "The hull is built from a list of measured and predicted phases of these elements, in the same method. Most of those were relaxed by a learned potential and then loosely by DFT, which in a few left the potential's cell as it was.", "In our tests the cohesive energies of 22 transition metals missed by 0.4 eV per atom on average, and a compound carries its elements' errors in proportion.", "The states at the Fermi level are averaged over about 0.1 eV.", "A label such as Y1 counts that element's sites, in the structure's order.", "Our list of phases has no other structure of this formula, so none was compared."], "structure": {"cell": {"a": 6.902, "b": 3.986, "c": 7.033, "beta": 109.06}, "sites": [["Sr", "1a", 0, 0, 0], ["Ca", "1e", 0.5, 0.5, 0], ["Y", "1f", 0, 0.5, 0.5], ["Y", "1g", 0.5, 0, 0.5], ["S", "2m", 0.2526, 0, 0.7398], ["S", "2n", 0.2608, 0.5, 0.2651]], "relaxed_in": "r²SCAN", "before_relaxation": {"source": "a calculated one from the Alexandria database", "space_group": "P2/m", "cell": {"a": 6.92, "b": 3.997, "c": 7.061, "beta": 109.08}, "sites": [["Sr", "1a", 0, 0, 0], ["Ca", "1e", 0.5, 0.5, 0], ["Y", "1f", 0, 0.5, 0.5], ["Y", "1g", 0.5, 0, 0.5], ["S", "2m", 0.2527, 0, 0.7399], ["S", "2n", 0.2606, 0.5, 0.2649]]}}, "values": {"formation_energy_eV_per_atom": -2.331, "energy_above_hull_meV_per_atom": 35, "cohesive_energy_eV_per_atom": 5.32, "band_gap_eV": 0.0, "states_at_fermi_level_per_eV_per_atom": 0.34, "unenhanced_sommerfeld_coefficient_mJ_per_K2_per_mol_of_atoms": 0.81, "density_g_per_cm3": 3.94, "volume_Å3_per_atom": 22.86, "magnetic_order": "none", "dimensions_of_bonding": 3, "is_polar": false, "nearest_neighbours_Å": {"Y–S": 2.76, "Ca–S": 2.86, "Sr–S": 2.91}, "neighbours": {"Sr": "6 S at 2.91 Å [SrS₆ octahedron, angles 86 to 94°]", "Ca": "6 S (4 at 2.86 and 2 at 2.87 Å) [CaS₆ octahedron, angles 86 to 94°]", "Y1": "6 S (2 at 2.81 and 4 at 2.82 Å) [YS₆ octahedron]", "Y2": "6 S (2 at 2.76 and 4 at 2.77 Å) [YS₆ octahedron]", "S1": "3 Y (1 at 2.76 and 2 at 2.82 Å), 2 Ca at 2.86 Å and 1 Sr at 2.91 Å", "S2": "3 Y (2 at 2.77 and 1 at 2.81 Å), 1 Ca at 2.87 Å and 2 Sr at 2.91 Å"}, "shortest_distances_of_other_pairs_Å": {"Sr–Ca": 3.99, "Y–Y": 3.99, "Sr–Sr": 3.99, "Ca–Ca": 3.99}, "lowest_mixture_of_other_formulas": [{"formula": "CaY2S3", "space_group": "P-3m1", "share_of_atoms": 0.75, "formation_energy_eV_per_atom": -2.333, "structure_is_by_analogy": true}, {"formula": "SrS", "space_group": "Fm-3m", "share_of_atoms": 0.25, "formation_energy_eV_per_atom": -2.464, "structure_is_from": "the Materials Project"}], "energy_above_that_mixture_meV_per_atom": 35}, "notes_on_the_results": {"notes": ["Through its 6 S, Sr shares edges with 2 Sr, 4 Ca and 6 Y, and corners with 6 Y. Through its 6 S, Ca shares edges with 4 Sr, 2 Ca and 6 Y, and corners with 6 Y. Through its 6 S, Y1 shares edges with 4 Sr, 2 Ca and 6 Y, and corners with 6 Ca. Through its 6 S, Y2 shares edges with 2 Sr, 4 Ca and 6 Y, and corners with 6 Sr.", "The formation energy is relative to fcc Sr (ferromagnetic in r²SCAN, unlike the real metal; the moments lower that metal by about 8 meV per Sr atom), fcc Ca, hcp Y (ferromagnetic in r²SCAN, unlike the real metal; the moments lower that metal by about 40 meV per Y atom) and orthorhombic S₈.", "No lower state came from starting with parallel or opposed spins. The first, coarse run had moments, which died in the relaxation."]}, "run_times": {"relaxation_and_ground_state": ["The learned potential PET-MAD, first guess at the structure, which DFT may not use (8 atoms): 10 s on 4 vCPUs (AMD EPYC).", "r²SCAN single point, 9 runs (8 atoms): from 8 s (54 k-points, spin-polarised) to 17 s (168 k-points, spin-polarised, light settings) on 4 vCPUs (AMD EPYC), summing to 1.8 min.", "r²SCAN single point, 5 runs: from 9 s (8 atoms, 480 k-points) to 13 s (16 atoms, 96 k-points, spin-polarised, light settings) on 16 vCPUs (AMD EPYC), summing to 54 s.", "r²SCAN relaxation, 2 runs (8 atoms, 240 k-points, spin-polarised, 4 steps): 13 to 14 s each on 16 vCPUs (AMD EPYC).", "r²SCAN single point with band energies (8 atoms, 250 k-points, bands at 354 k-points): 10 s on 16 vCPUs (AMD EPYC).", "Together these used 32 vCPU-minutes."]}}